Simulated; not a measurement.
{"material": "amorphous SiO₂/largely crystalline HfO₂ with an oxide layer of Rb", "family": "dipole layers between amorphous silica and largely crystalline hafnia", "design": {"dopant": "Rb", "codopant": null, "share": 50}, "added_cations_1e14_per_cm2": {"Rb": 7.26}, "method": "Learned potentials made this structure. NEP89 quenched the two films, and PET-MAD relaxed them, and then, with every mass set to 25 u, melted the middle of the stack at 5000 K, held it at 3200 K for 4.5 ps, cooled it to 1400 K in 9 ps and then to 100 K, and relaxed it. r²SCAN at 500 eV (PAW, Γ point, dipole correction) then relaxed it for up to 12 steps, towards 0.12 eV/Å. Atoms tagged 0 stayed where the potentials put them, and those tagged 2 moved as one body. The undoped stacks' and crystalline oxides' values were calculated beforehand in the DFT code, with the same PAW files. A threshold shift is the vacuum step of a blank, which is the same stack with a layer of HfO₂, less this stack's.", "check_against_measurements": "This method missed its check: for six elements, differences between mean shifts were 0.32 V off, where 0.25 was allowed and predicting no change gives 0.44. That supports a large change's direction, and not its size. The other quantities are unchecked. No measured shift was compared for Rb.", "limits": "There is no silicon channel, gate metal or fixed charge, and the layer was put at the interface by hand. The potentials have no explicit long-range electrostatics. PET-MAD's energies favour large dipoles more than r²SCAN's do, so it probably exaggerates differences between layers. The slab's free faces can set its gap. The melt's height is fixed by an assumed volume for each oxide, which the added thickness mostly repeats.", "note": "This is one small glass. Its step scatters from glass to glass by 0.6 to 1.2 V, depending on the layer, so only the mean of many is a prediction. A state's shares are as the DFT code divides it among the atoms, and another division would give other shares.", "zero_of_the_shifts": "The blank only adds HfO₂ to HfO₂, which should shift nothing, yet its vacuum step lies 0.26 ± 0.05 V from that of the stack with no layer, for an unknown cause. So the zero of these shifts is unsure by about that much, and those from the blank were mostly more negative than the measured ones.", "threshold_shift_of_all_cells_V": {"mean": -2.166, "standard_error": 0.126, "cells": 112, "mean_from_the_stack_with_no_layer": -1.906}, "r2SCAN": {"vacuum_step_hafnia_less_silica_eV": -1.066, "slab_gap_eV": 3.842, "highest_filled_state_shares": {"O": 0.91, "Si": 0.0, "Hf": 0.06, "Rb": 0.03}, "lowest_empty_state_shares": {"O": 0.39, "Si": 0.0, "Hf": 0.6, "Rb": 0.0}, "threshold_shift_V": -0.427, "largest_force_left_eV_per_angstrom": 0.241, "dopants": {"Rb": {"effective_coordination_number": 5.43, "oxygen_bond_angstrom": 2.904, "share_of_its_oxygens_on_Si": 0.52, "share_of_its_oxygens_on_Hf": 0.52}}, "Si_O_Si_bridges": 47, "oxygens_on_one_Si": 3, "O_O_bonds": 0}, "HSE06_on_that_structure": {"vacuum_step_hafnia_less_silica_eV": -1.246, "slab_gap_eV": 4.805}, "structure_from_the_learned_potentials": {"cell_angstrom": [10.5, 10.5, 30.0], "elements": "O Si Si O O Si Si O O Si O O Si O O O O O Si O O O O O O O O O Si O O Si O O O Si Si O O O Si O O O Si O O Si O O Si Si Si O Si O O O O Si O O Si Si Si O Si Si O O O O Hf Hf O Hf Hf O O O Hf Hf O O O O O O O O O O Hf O O O Hf Hf Hf O O O O O O Hf O Hf O O O O O O O O O Hf Hf Hf O O O Hf O O O Hf O O Hf Hf Hf O O Hf O O Hf O O Hf O Hf Rb Rb Rb Rb Rb Rb O O O Rb Rb O", "tags": "100010111110100100110000101010101110111100001000010111000110101000100110121112112212122212122221121221112221121211222221211111121211212222111122111111111111", "positions_angstrom": [[10.351, 0.123, 10.187], [2.773, 7.508, 6.354], [5.548, 6.995, 7.158], [3.584, 1.217, 8.099], [2.481, 1.532, 10.461], [3.217, 6.475, 8.864], [10.2, 5.107, 10.895], [1.112, 4.507, 14.16], [4.292, 10.197, 10.178], [4.504, 9.813, 11.754], [8.282, 2.582, 9.374], [2.497, 7.604, 7.953], [2.398, 1.463, 12.072], [8.548, 8.969, 6.196], [0.393, 4.509, 6.933], [10.036, 9.061, 12.309], [6.854, 7.806, 7.67], [10.115, 5.268, 9.296], [3.872, 1.215, 9.663], [4.199, 8.227, 12.206], [9.142, 8.653, 8.766], [6.147, 5.694, 6.396], [2.276, 0.732, 5.967], [8.913, 0.657, 7.733], [1.145, 4.682, 11.428], [10.33, 0.14, 5.589], [0.943, 0.878, 12.507], [8.212, 4.478, 7.64], [10.202, 0.103, 11.8], [4.796, 1.503, 5.816], [9.087, 4.044, 11.422], [2.027, 4.667, 6.886], [2.923, 7.035, 10.345], [8.879, 0.772, 12.332], [4.95, 2.334, 10.123], [0.05, 9.358, 9.187], [5.207, 3.958, 9.819], [3.542, 0.373, 12.56], [6.081, 9.979, 12.067], [1.646, 7.615, 12.511], [6.69, 4.342, 7.097], [7.545, 0.778, 5.473], [4.416, 7.71, 6.202], [2.776, 3.269, 6.477], [7.244, 0.737, 12.058], [5.593, 3.934, 8.239], [2.401, 5.958, 5.918], [9.656, 5.201, 7.748], [9.346, 6.672, 7.137], [7.074, 2.365, 11.774], [8.824, 0.057, 6.201], [1.959, 4.463, 12.847], [0.318, 7.833, 11.632], [0.729, 8.239, 10.122], [1.202, 10.078, 6.294], [2.55, 5.073, 8.374], [4.798, 6.534, 8.518], [9.819, 6.553, 11.57], [4.118, 4.879, 10.4], [6.364, 1.635, 6.23], [6.686, 4.46, 10.462], [6.475, 1.238, 7.812], [7.804, 3.328, 10.711], [3.366, 1.736, 6.584], [7.773, 1.135, 8.795], [0.888, 9.844, 7.884], [3.056, 7.042, 11.921], [8.456, 7.984, 7.462], [6.737, 3.186, 5.985], [3.205, 5.649, 12.794], [7.45, 0.328, 10.184], [1.851, 8.677, 5.701], [4.551, 3.419, 20.407], [4.621, 2.261, 24.101], [5.125, 1.86, 19.447], [8.337, 3.241, 20.296], [0.894, 8.526, 20.396], [2.87, 1.113, 24.526], [0.06, 2.353, 19.742], [5.77, 8.945, 15.906], [2.868, 10.179, 22.998], [6.373, 10.177, 22.996], [3.986, 7.008, 17.263], [4.62, 3.514, 22.52], [7.476, 9.102, 18.569], [6.373, 8.804, 24.466], [9.871, 8.804, 24.478], [8.132, 8.766, 22.515], [1.863, 1.387, 17.704], [2.868, 6.366, 24.527], [6.304, 9.778, 20.859], [4.621, 0.79, 22.711], [9.868, 4.924, 23.002], [8.12, 6.042, 22.707], [6.372, 1.112, 24.524], [2.726, 10.068, 20.837], [8.311, 9.051, 20.398], [4.62, 7.512, 24.098], [6.443, 4.534, 17.598], [1.112, 8.766, 22.515], [8.123, 3.516, 22.518], [9.937, 10.071, 20.916], [9.631, 7.598, 20.129], [2.66, 2.482, 20.326], [1.12, 0.793, 22.709], [2.867, 4.925, 23.005], [4.619, 6.039, 22.712], [1.186, 3.958, 20.289], [6.48, 4.143, 20.763], [6.372, 3.554, 24.473], [4.78, 9.66, 18.605], [8.123, 0.793, 22.706], [0.915, 9.582, 18.791], [2.659, 7.584, 20.092], [1.119, 3.515, 22.522], [2.866, 8.805, 24.466], [6.37, 6.364, 24.525], [8.123, 2.26, 24.1], [6.37, 4.926, 23.002], [5.784, 7.994, 17.676], [4.621, 8.764, 22.515], [4.624, 4.472, 18.612], [5.18, 7.193, 19.62], [5.973, 0.387, 15.398], [6.843, 1.091, 17.042], [7.948, 1.312, 19.86], [9.833, 4.62, 20.872], [8.122, 7.512, 24.098], [6.946, 0.94, 13.756], [9.866, 3.552, 24.476], [6.39, 0.532, 18.874], [1.567, 0.971, 19.474], [1.117, 7.513, 24.099], [3.049, 4.92, 20.873], [9.867, 6.36, 24.527], [9.871, 10.174, 23.0], [9.87, 1.109, 24.527], [1.118, 6.04, 22.711], [4.39, 8.85, 20.403], [1.616, 5.108, 18.68], [6.927, 6.407, 17.302], [3.384, 6.093, 18.925], [2.87, 3.555, 24.477], [1.119, 2.259, 24.104], [2.9, 3.326, 16.284], [9.06, 3.146, 14.149], [6.865, 7.542, 10.581], [2.658, 9.65, 16.359], [5.193, 3.239, 13.443], [9.559, 1.05, 17.337], [6.206, 4.056, 15.811], [4.289, 1.129, 15.304], [8.127, 3.848, 18.416], [9.731, 6.239, 17.7], [5.258, 6.538, 14.649], [2.637, 2.935, 12.707]]}, "structure_after_r2SCAN": {"cell_angstrom": [10.5, 10.5, 30.0], "elements": "O Si Si O O Si Si O O Si O O Si O O O O O Si O O O O O O O O O Si O O Si O O O Si Si O O O Si O O O Si O O Si O O Si Si Si O Si O O O O Si O O Si Si Si O Si Si O O O O Hf Hf O Hf Hf O O O Hf Hf O O O O O O O O O O Hf O O O Hf Hf Hf O O O O O O Hf O Hf O O O O O O O O O Hf Hf Hf O O O Hf O O O Hf O O Hf Hf Hf O O Hf O O Hf O O Hf O Hf Rb Rb Rb Rb Rb Rb O O O Rb Rb O", "tags": "100010111110100100110000101010101110111100001000010111000110101000100110121112112212122212122221121221112221121211222221211111121211212222111122111111111111", "positions_angstrom": [[10.378, 0.129, 10.18], [2.773, 7.508, 6.354], [5.548, 6.995, 7.158], [3.584, 1.217, 8.099], [2.512, 1.546, 10.462], [3.217, 6.475, 8.864], [10.246, 5.119, 10.893], [1.189, 4.511, 14.126], [4.316, 10.211, 10.182], [4.534, 9.844, 11.761], [8.293, 2.584, 9.356], [2.497, 7.604, 7.953], [2.447, 1.498, 12.075], [8.548, 8.969, 6.196], [0.393, 4.509, 6.933], [10.12, 9.092, 12.324], [6.854, 7.806, 7.67], [10.115, 5.268, 9.296], [3.895, 1.223, 9.661], [4.245, 8.254, 12.191], [9.142, 8.653, 8.766], [6.147, 5.694, 6.396], [2.276, 0.732, 5.967], [8.913, 0.657, 7.733], [1.196, 4.683, 11.41], [10.33, 0.14, 5.589], [0.956, 0.966, 12.489], [8.212, 4.478, 7.64], [10.239, 0.131, 11.792], [4.796, 1.503, 5.816], [9.118, 4.063, 11.396], [2.027, 4.667, 6.886], [2.95, 7.04, 10.344], [8.896, 0.77, 12.306], [4.986, 2.329, 10.111], [0.05, 9.358, 9.187], [5.226, 3.955, 9.824], [3.55, 0.375, 12.572], [6.103, 10.034, 12.077], [1.701, 7.624, 12.5], [6.69, 4.342, 7.097], [7.545, 0.778, 5.473], [4.416, 7.71, 6.202], [2.776, 3.269, 6.477], [7.256, 0.789, 12.058], [5.593, 3.934, 8.239], [2.401, 5.958, 5.918], [9.656, 5.201, 7.748], [9.346, 6.672, 7.137], [7.097, 2.409, 11.753], [8.824, 0.057, 6.201], [2.045, 4.477, 12.821], [0.37, 7.848, 11.635], [0.744, 8.239, 10.111], [1.202, 10.078, 6.294], [2.55, 5.073, 8.374], [4.798, 6.534, 8.518], [9.874, 6.562, 11.584], [4.124, 4.858, 10.407], [6.364, 1.635, 6.23], [6.708, 4.486, 10.432], [6.475, 1.238, 7.812], [7.828, 3.356, 10.685], [3.366, 1.736, 6.584], [7.773, 1.135, 8.795], [0.888, 9.844, 7.884], [3.115, 7.056, 11.919], [8.456, 7.984, 7.462], [6.737, 3.186, 5.985], [3.273, 5.672, 12.792], [7.458, 0.336, 10.179], [1.851, 8.677, 5.701], [4.652, 4.105, 20.544], [4.749, 3.028, 24.268], [5.571, 2.937, 19.155], [8.513, 3.831, 20.489], [0.94, 9.224, 20.603], [2.998, 1.879, 24.692], [0.092, 3.054, 20.008], [5.906, 9.294, 16.075], [2.996, 10.945, 23.165], [6.501, 10.944, 23.163], [3.966, 7.747, 17.519], [4.748, 4.281, 22.687], [7.506, 9.705, 18.761], [6.501, 9.571, 24.633], [9.999, 9.57, 24.645], [8.26, 9.533, 22.682], [1.822, 2.08, 17.93], [2.996, 7.132, 24.694], [6.37, 10.598, 21.027], [4.749, 1.556, 22.878], [9.996, 5.69, 23.169], [8.248, 6.809, 22.874], [6.5, 1.879, 24.692], [2.865, 10.847, 21.014], [8.391, 10.043, 20.532], [4.748, 8.278, 24.265], [6.409, 4.878, 17.921], [1.24, 9.532, 22.682], [8.251, 4.283, 22.685], [10.183, 10.899, 21.084], [9.645, 8.466, 20.355], [2.811, 3.136, 20.41], [1.248, 1.56, 22.876], [2.995, 5.692, 23.172], [4.747, 6.806, 22.879], [1.293, 4.648, 20.497], [6.603, 4.761, 20.9], [6.5, 4.32, 24.64], [4.889, 10.383, 18.758], [8.25, 1.559, 22.873], [1.078, 10.221, 18.972], [2.749, 8.32, 20.404], [1.247, 4.281, 22.689], [2.994, 9.572, 24.633], [6.498, 7.131, 24.692], [8.25, 3.026, 24.267], [6.498, 5.692, 23.169], [5.887, 8.512, 17.934], [4.749, 9.531, 22.682], [4.592, 5.241, 18.856], [5.216, 7.903, 19.855], [6.101, 0.667, 15.476], [7.049, 1.51, 17.021], [8.116, 1.766, 19.934], [9.924, 5.323, 21.021], [8.25, 8.278, 24.265], [6.98, 1.042, 13.739], [9.994, 4.318, 24.643], [6.475, 1.207, 18.856], [1.565, 1.619, 19.705], [1.245, 8.279, 24.266], [3.159, 5.588, 21.06], [9.995, 7.127, 24.694], [9.999, 10.94, 23.167], [9.998, 1.875, 24.694], [1.246, 6.807, 22.878], [4.482, 9.6, 20.583], [1.607, 5.874, 18.944], [6.829, 6.81, 17.642], [3.387, 6.849, 19.174], [2.998, 4.321, 24.644], [1.247, 3.025, 24.271], [3.145, 3.732, 16.442], [9.313, 3.072, 13.997], [6.889, 7.581, 10.609], [2.679, 10.247, 16.654], [5.33, 3.499, 13.569], [9.676, 2.282, 17.374], [6.052, 4.479, 16.134], [4.434, 1.464, 15.4], [8.258, 4.377, 18.627], [9.566, 6.921, 18.138], [5.054, 6.893, 15.007], [2.752, 2.965, 12.684]]}, "run_times": ["melt and quench of 2 cells with the learned potential PET-MAD, 64 runs (156 atoms): 2,021 to 5,232 s each on 4 vCPUs (AMD EPYC, Intel Xeon).", "r²SCAN relaxation, 121 runs (156 atoms): 140 to 1,164 s each on 16 vCPUs (AMD EPYC, Intel Xeon).", "HSE06 single point, 4 runs (156 atoms): 389 to 1,005 s each on 16 vCPUs (AMD EPYC, Intel Xeon)."]}